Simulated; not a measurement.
{"material": "amorphous SiO₂/largely crystalline HfO₂ with an oxide layer of 50% Dy and 50% Sm", "family": "dipole layers between amorphous silica and largely crystalline hafnia", "design": {"dopant": "Dy", "codopant": "Sm", "share": 50}, "added_cations_1e14_per_cm2": {"Dy": 3.63, "Sm": 3.63}, "method": "Learned potentials made this structure. NEP89 quenched the two films, and PET-MAD relaxed them, and then, with every mass set to 25 u, melted the middle of the stack at 5000 K, held it at 3200 K for 4.5 ps, cooled it to 1400 K in 9 ps and then to 100 K, and relaxed it. r²SCAN in our DFT code at 500 eV (PAW, Γ point, dipole correction) then relaxed it for up to 12 steps, towards 0.12 eV/Å. Atoms tagged 0 stayed where the potentials put them, and those tagged 2 moved as one body. The undoped stacks' and crystalline oxides' values were calculated beforehand in our DFT code, with the same PAW files. A threshold shift is the vacuum step of a blank, which is the same stack with a layer of HfO₂, less this stack's. The learned potential is poor for open 4f shells, so it melted Y in place of Dy, and only the DFT relaxation tells the two apart. There Dy is trivalent, with its 4f electrons held in the core, so their levels are left out of the gap. The learned potential is poor for open 4f shells, so it melted Y in place of Sm, and only the DFT relaxation tells the two apart. There Sm is trivalent, with its 4f electrons held in the core, so their levels are left out of the gap.", "check_against_measurements": "This method missed its check: for six elements, differences between mean shifts were 0.32 V off, where 0.25 was allowed and predicting no change gives 0.44. That supports a large change's direction, and not its size. The other quantities are unchecked. Measured with Dy alone, in other stacks: about −0.25 V from a 1 nm cap, of which an unknown share reached the interface (Van Elshocht et al., Journal of Vacuum Science and Technology B 27, 209, 2009). No measured shift was compared for Sm.", "limits": "There is no silicon channel, gate metal or fixed charge, and the layer was put at the interface by hand. The potentials have no explicit long-range electrostatics. PET-MAD's energies favour large dipoles more than r²SCAN's do, so it probably exaggerates differences between layers. The slab's free faces can set its gap. The melt's height is fixed by an assumed volume for each oxide, which the added thickness mostly repeats.", "note": "This is one small glass. Its step scatters from glass to glass by 0.6 to 1.2 V, depending on the layer, so only the mean of many is a prediction. A state's shares are as our DFT code divides it among the atoms, and another division would give other shares.", "caution": "Some of these results are doubtful; see the notes after them.", "zero_of_the_shifts": "The blank only adds HfO₂ to HfO₂, which should shift nothing, yet its vacuum step lies 0.26 ± 0.05 V from that of the stack with no layer, for an unknown cause. So the zero of these shifts is unsure by about that much, and those from the blank were mostly more negative than the measured ones.", "threshold_shift_of_all_cells_V": {"mean": -0.524, "standard_error": 0.077, "cells": 128, "mean_from_the_stack_with_no_layer": -0.259}, "r2SCAN": {"vacuum_step_hafnia_less_silica_eV": -0.869, "slab_gap_eV": 4.507, "highest_filled_state_shares": {"O": 0.95, "Si": 0.0, "Hf": 0.04, "Dy": 0.0, "Sm": 0.0}, "lowest_empty_state_shares": {"O": 0.39, "Si": 0.0, "Hf": 0.61, "Dy": 0.0, "Sm": 0.0}, "threshold_shift_V": -1.134, "largest_force_left_eV_per_angstrom": 0.126, "dopants": {"Dy": {"effective_coordination_number": 6.61, "oxygen_bond_angstrom": 2.339, "share_of_its_oxygens_on_Si": 0.52, "share_of_its_oxygens_on_Hf": 0.52}, "Sm": {"effective_coordination_number": 5.94, "oxygen_bond_angstrom": 2.342, "share_of_its_oxygens_on_Si": 0.64, "share_of_its_oxygens_on_Hf": 0.48}}, "Si_O_Si_bridges": 40, "oxygens_on_one_Si": 16, "O_O_bonds": 0}, "structure_from_the_learned_potentials": {"cell_angstrom": [10.5, 10.5, 30.0], "elements": "O O Si O Si Si Si O O O O Si O O O O O O O Si O Si O Si O Si Si O O Si O Si O O O O O Si O O Si O Si Si O O Si O O O O Si Si O O O Si O Si O O O O O O O O Si O Si Si O Hf O O Hf O Hf O O Hf O Hf O O O O O Hf Hf O O Hf O O O O Hf O O Hf O O O O O O O Hf Hf O O O O Hf O Hf O Hf Hf O O Hf Hf Hf O O Hf O O Hf O Hf O O O O Hf O Hf O O O O O O O Dy Dy O Dy Sm O Sm O O O Sm Dy O O Sm O O", "tags": "01110001101101101001010101101101101111000100010111111011000110001001110122111111122221211221121121211211112212212122222112221121222221112211212111111111111111111111", "positions_angstrom": [[1.367, 3.552, 9.428], [1.509, 5.599, 11.267], [6.863, 4.887, 9.988], [4.825, 4.603, 12.881], [2.68, 0.043, 7.633], [1.785, 3.06, 7.931], [7.221, 2.867, 6.316], [4.504, 9.512, 13.672], [8.873, 9.667, 11.421], [1.906, 1.447, 7.864], [6.303, 9.25, 11.762], [4.91, 8.677, 12.377], [5.672, 4.278, 9.02], [1.278, 1.805, 15.863], [5.122, 7.165, 13.03], [3.459, 10.0, 8.979], [9.257, 3.383, 14.198], [0.466, 3.497, 7.006], [2.461, 7.602, 8.958], [1.557, 5.478, 15.567], [6.526, 1.433, 5.915], [2.034, 0.414, 16.032], [8.234, 2.994, 7.669], [7.414, 10.077, 10.936], [9.153, 5.465, 6.939], [5.896, 5.783, 12.609], [7.685, 0.957, 17.039], [6.089, 9.77, 7.149], [7.348, 1.151, 11.088], [6.679, 2.398, 11.809], [8.081, 5.749, 9.257], [10.344, 9.127, 11.185], [0.321, 3.42, 11.972], [5.876, 3.805, 6.529], [3.739, 2.505, 13.96], [1.493, 7.514, 13.273], [6.219, 5.973, 11.032], [1.501, 3.98, 10.982], [10.291, 7.312, 8.252], [7.688, 7.738, 7.727], [4.943, 3.433, 7.84], [8.382, 2.038, 16.134], [8.811, 6.591, 8.06], [9.366, 3.856, 6.786], [3.839, 0.305, 6.485], [3.854, 8.49, 11.134], [5.399, 0.698, 6.881], [2.859, 3.408, 11.552], [10.211, 7.518, 11.354], [7.11, 5.537, 13.649], [0.709, 9.772, 12.401], [0.841, 8.969, 13.82], [0.661, 6.58, 12.227], [5.242, 8.067, 8.939], [10.061, 5.68, 13.073], [1.832, 9.766, 14.836], [3.756, 8.474, 9.51], [8.5, 3.417, 5.397], [6.584, 8.789, 8.316], [7.326, 3.698, 11.025], [9.949, 8.682, 14.603], [1.533, 9.385, 7.336], [3.312, 3.668, 7.63], [7.314, 9.8, 9.365], [6.756, 2.249, 13.421], [0.505, 9.265, 9.729], [5.182, 1.82, 8.072], [10.392, 4.081, 13.385], [5.069, 2.328, 11.564], [4.088, 3.183, 12.547], [1.046, 8.33, 8.515], [7.466, 1.534, 18.548], [8.536, 9.485, 23.069], [5.038, 0.421, 24.596], [8.534, 9.175, 21.009], [1.491, 10.301, 19.318], [3.207, 6.335, 18.847], [5.142, 5.402, 18.795], [2.853, 1.198, 19.368], [8.516, 6.717, 20.263], [10.07, 2.873, 20.463], [10.283, 5.353, 22.787], [1.531, 4.234, 23.073], [3.286, 0.097, 22.784], [3.284, 5.344, 22.778], [0.069, 6.533, 18.612], [10.286, 0.102, 22.776], [8.6, 4.921, 16.398], [1.567, 5.208, 19.063], [6.786, 6.82, 24.169], [1.534, 0.419, 24.597], [10.229, 9.088, 19.104], [8.67, 0.028, 19.509], [1.531, 2.861, 24.547], [5.129, 4.035, 20.893], [1.334, 10.128, 17.282], [5.03, 2.863, 24.551], [8.529, 5.676, 18.355], [3.283, 2.819, 22.591], [3.063, 9.037, 18.99], [6.866, 2.834, 20.342], [8.533, 5.673, 24.603], [5.105, 6.66, 20.491], [1.553, 3.748, 20.656], [6.936, 4.31, 18.889], [10.466, 1.195, 19.378], [10.284, 8.076, 22.59], [6.784, 8.074, 22.586], [6.71, 7.928, 20.45], [10.285, 6.823, 24.175], [5.035, 5.671, 24.592], [1.068, 4.269, 14.534], [10.286, 2.826, 22.589], [8.444, 1.536, 20.83], [3.286, 6.818, 24.166], [3.285, 8.07, 22.582], [10.286, 1.569, 24.171], [6.786, 0.102, 22.779], [6.786, 1.567, 24.174], [3.605, 2.736, 20.386], [1.58, 4.604, 16.981], [8.536, 0.419, 24.597], [1.535, 9.484, 23.068], [3.285, 1.568, 24.175], [10.276, 7.65, 20.526], [3.632, 3.802, 18.656], [8.534, 8.115, 24.542], [3.333, 7.734, 20.469], [5.034, 8.112, 24.54], [8.537, 2.861, 24.544], [5.034, 4.23, 23.072], [6.786, 5.349, 22.781], [8.535, 4.236, 23.074], [4.977, 9.146, 20.905], [0.499, 6.638, 15.72], [6.688, 6.886, 18.496], [1.537, 8.113, 24.541], [5.036, 9.484, 23.068], [6.844, 9.462, 19.079], [6.966, 8.57, 17.119], [1.537, 5.672, 24.598], [1.486, 9.199, 21.007], [6.78, 2.822, 22.594], [6.805, 7.792, 15.279], [5.095, 5.379, 16.768], [8.537, 4.047, 20.993], [4.963, 8.531, 17.124], [3.74, 3.61, 16.254], [8.678, 6.737, 14.852], [10.043, 3.987, 18.724], [4.716, 10.407, 18.567], [0.026, 8.398, 16.959], [6.391, 0.126, 16.506], [4.67, 7.238, 15.448], [3.598, 0.683, 16.371], [5.261, 1.587, 20.098], [8.679, 10.146, 17.316], [10.228, 3.188, 16.398], [7.187, 3.683, 15.069], [8.656, 7.387, 17.066], [5.58, 2.657, 16.008], [5.137, 0.902, 14.709], [3.068, 5.736, 15.18], [1.508, 6.561, 20.713]]}, "structure_after_r2SCAN": {"cell_angstrom": [10.5, 10.5, 30.0], "elements": "O O Si O Si Si Si O O O O Si O O O O O O O Si O Si O Si O Si Si O O Si O Si O O O O O Si O O Si O Si Si O O Si O O O O Si Si O O O Si O Si O O O O O O O O Si O Si Si O Hf O O Hf O Hf O O Hf O Hf O O O O O Hf Hf O O Hf O O O O Hf O O Hf O O O O O O O Hf Hf O O O O Hf O Hf O Hf Hf O O Hf Hf Hf O O Hf O O Hf O Hf O O O O Hf O Hf O O O O O O O Dy Dy O Dy Sm O Sm O O O Sm Dy O O Sm O O", "tags": "01110001101101101001010101101101101111000100010111111011000110001001110122111111122221211221121121211211112212212122222112221121222221112211212111111111111111111111", "positions_angstrom": [[1.367, 3.552, 9.428], [1.84, 5.342, 11.403], [6.932, 4.791, 9.956], [4.796, 4.4, 12.583], [2.68, 0.043, 7.633], [1.785, 3.06, 7.931], [7.221, 2.867, 6.316], [4.468, 9.222, 13.716], [8.799, 9.106, 11.355], [1.906, 1.447, 7.864], [6.244, 9.245, 11.792], [4.89, 8.516, 12.359], [5.672, 4.278, 9.02], [1.809, 1.744, 15.826], [5.127, 6.978, 12.899], [3.459, 10.0, 8.979], [9.255, 3.432, 14.137], [0.466, 3.497, 7.006], [2.461, 7.602, 8.958], [1.755, 5.165, 15.434], [6.526, 1.433, 5.915], [2.294, 0.223, 15.965], [8.234, 2.994, 7.669], [7.468, 9.906, 10.962], [9.153, 5.465, 6.939], [5.893, 5.575, 12.555], [7.919, 0.668, 16.917], [6.089, 9.77, 7.149], [7.684, 0.955, 11.286], [6.864, 2.255, 11.773], [8.081, 5.749, 9.257], [10.37, 8.901, 11.148], [0.361, 3.267, 11.902], [5.876, 3.805, 6.529], [3.966, 2.26, 13.866], [1.703, 7.431, 13.199], [6.375, 5.85, 11.046], [1.631, 3.763, 11.002], [10.291, 7.312, 8.252], [7.688, 7.738, 7.727], [4.943, 3.433, 7.84], [8.488, 1.716, 15.879], [8.811, 6.591, 8.06], [9.366, 3.856, 6.786], [3.839, 0.305, 6.485], [3.826, 8.438, 11.123], [5.399, 0.698, 6.881], [2.908, 2.946, 11.466], [10.57, 7.292, 11.172], [6.99, 5.332, 13.714], [0.641, 9.636, 12.368], [0.916, 8.807, 13.744], [0.935, 6.419, 12.186], [5.242, 8.067, 8.939], [10.254, 5.579, 12.988], [1.843, 9.642, 14.778], [3.756, 8.474, 9.51], [8.5, 3.417, 5.397], [6.584, 8.789, 8.316], [7.427, 3.522, 10.879], [10.052, 8.387, 14.501], [1.533, 9.385, 7.336], [3.312, 3.668, 7.63], [7.314, 9.8, 9.365], [6.877, 2.266, 13.384], [0.505, 9.265, 9.729], [5.182, 1.82, 8.072], [10.46, 3.961, 13.304], [5.262, 2.045, 11.476], [4.211, 2.892, 12.412], [1.046, 8.33, 8.515], [7.802, 1.305, 18.405], [8.793, 9.142, 22.934], [5.295, 0.078, 24.461], [8.795, 8.871, 20.882], [1.748, 10.033, 19.226], [3.46, 6.075, 18.651], [5.384, 5.098, 18.617], [3.117, 0.906, 19.258], [8.767, 6.435, 20.174], [10.324, 2.582, 20.347], [10.541, 5.01, 22.652], [1.789, 3.891, 22.938], [3.543, -0.246, 22.649], [3.542, 5.001, 22.643], [0.322, 6.24, 18.519], [10.543, -0.241, 22.641], [8.764, 4.658, 16.382], [1.854, 4.914, 18.948], [7.043, 6.477, 24.034], [1.791, 0.076, 24.462], [10.491, 8.817, 19.003], [8.932, -0.257, 19.401], [1.789, 2.518, 24.412], [5.385, 3.715, 20.767], [1.486, 10.067, 17.207], [5.288, 2.52, 24.416], [8.784, 5.397, 18.31], [3.541, 2.476, 22.456], [3.256, 8.743, 18.802], [7.115, 2.529, 20.202], [8.79, 5.33, 24.468], [5.344, 6.351, 20.326], [1.807, 3.442, 20.545], [7.167, 4.022, 18.769], [10.727, 0.916, 19.303], [10.542, 7.733, 22.455], [7.042, 7.731, 22.451], [6.949, 7.626, 20.321], [10.543, 6.48, 24.04], [5.292, 5.328, 24.457], [1.185, 3.982, 14.41], [10.543, 2.483, 22.454], [8.686, 1.235, 20.718], [3.543, 6.475, 24.031], [3.542, 7.727, 22.447], [10.544, 1.226, 24.036], [7.044, -0.242, 22.644], [7.043, 1.224, 24.039], [3.862, 2.445, 20.256], [1.773, 4.356, 16.871], [8.794, 0.076, 24.462], [1.792, 9.141, 22.933], [3.543, 1.224, 24.04], [10.55, 7.352, 20.395], [3.807, 3.546, 18.542], [8.792, 7.772, 24.408], [3.586, 7.447, 20.306], [5.292, 7.769, 24.405], [8.794, 2.518, 24.41], [5.292, 3.887, 22.937], [7.043, 5.006, 22.646], [8.793, 3.893, 22.94], [5.208, 8.836, 20.754], [0.713, 6.338, 15.542], [6.95, 6.582, 18.385], [1.795, 7.77, 24.406], [5.294, 9.141, 22.933], [7.113, 9.189, 18.979], [7.228, 8.28, 17.038], [1.794, 5.329, 24.463], [1.758, 8.87, 20.881], [7.037, 2.479, 22.459], [7.061, 7.63, 15.161], [5.414, 5.009, 16.58], [8.785, 3.75, 20.852], [5.234, 8.185, 17.11], [3.796, 3.195, 16.109], [8.845, 6.425, 14.792], [10.28, 3.694, 18.606], [4.948, 10.117, 18.39], [0.318, 8.157, 16.815], [6.604, -0.181, 16.478], [4.87, 6.961, 15.339], [3.871, 0.249, 16.267], [5.521, 1.311, 19.888], [8.942, 9.886, 17.185], [10.38, 2.892, 16.325], [7.189, 3.553, 15.202], [8.906, 7.102, 16.973], [5.689, 2.299, 16.044], [5.477, 0.612, 14.554], [3.274, 5.339, 15.035], [1.797, 6.247, 20.578]]}, "notes_on_the_results": {"known_limit": "Where our DFT code holds a lanthanide's 4f shell in the core, it uses pslibrary's PAW files with an added f projector. That projector was set by agreement with VASP, so a repeat in VASP isn't wholly independent. "}, "run_times": ["melt and quench of 2 cells with the learned potential PET-MAD, 64 runs (164 atoms): 3,714 to 6,602 s each on 4 vCPUs (AMD EPYC).", "r²SCAN relaxation in our DFT code, 128 runs (164 atoms): 125 to 1,239 s each on 16 vCPUs (AMD EPYC, Intel Xeon).", "HSE06 single point in our DFT code, 4 runs (164 atoms): 522 to 854 s each on 16 vCPUs (AMD EPYC, Intel Xeon)."]}